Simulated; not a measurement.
{"formula": "TaVO5", "space_group": "Pnma", "property": "shifts of the vibrations at Γ with pressure", "method": {"name": "harmonic modes at Γ, from force constants by perturbation theory in r²SCAN, in cells with 2% less and more volume, with the shape and atoms relaxed", "program": "The DFT code, with our own scripts for the modes and their slopes", "known_error": "In our tests on 14 insulators without moments, half of 62 measured slopes, all under 10 cm⁻¹ per GPa, were met within 0.4, and nine in ten within 1.1."}, "notes": ["A Grüneisen parameter is −d ln ν/d ln V, and a slope is that times the frequency over the bulk modulus, both at zero pressure and 0 K.", "A line whose frequency is imaginary or zero is given no shift.", "Under 50 cm⁻¹ neither a Grüneisen parameter nor a slope counts as a value, since a small error in the forces can change them much.", "In our tests, two codes' Grüneisen parameters differed by up to 0.15 for lines above 170 cm⁻¹, and mostly by up to 0.4 for those from 90 to 150, and none under 90 was compared. For a line near 90 cm⁻¹ that pressure softens fast, they were −5.9 and −4.4.", "Polar modes are taken at their transverse frequencies.", "A negative frequency is an imaginary one.", "Wavevectors q are in the reciprocal axes of the conventional cell.", "The values leave out spin–orbit coupling.", "The remaining notes are on the crystal's structure and ground state.", "In our tests on thirteen oxides of pentavalent V, the gap in r²SCAN was from 13% narrower than the measured one to 30% wider, and more often wider."], "caution": "Some of these results are doubtful; see the notes after them.", "structure": {"cell": {"a": 11.895, "b": 5.55, "c": 6.974}, "sites": [["Ta", "4c", 0.0586, 0.25, 0.1573], ["V", "4c", 0.3456, 0.25, 0.9702], ["O", "4a", 0, 0, 0], ["O", "4c", 0.2046, 0.25, 0.0275], ["O", "4c", 0.423, 0.25, 0.1771], ["O", "8d", 0.1237, -0.0005, 0.342]], "relaxed_in": "r²SCAN", "starting_structure": "a measured one from the Crystallography Open Database"}, "values": {"highest_mode_slope_cm-1_per_GPa": 9.3, "highest_mode_gruneisen_parameter": 1.08, "least_gruneisen_parameter_of_modes_from_50_cm-1": null, "modes": [{"frequency_cm-1": -20, "symmetry": "Au", "allowed_in": "neither Raman nor infrared", "gruneisen_parameter": null, "slope_cm-1_per_GPa": null, "kinetic_energy_and_motion": "O 86%"}, {"frequency_cm-1": 14, "symmetry": "B2u", "allowed_in": "infrared", "gruneisen_parameter": null, "slope_cm-1_per_GPa": null, "kinetic_energy_and_motion": "O 94%"}, {"frequency_cm-1": 48, "symmetry": "Au", "allowed_in": "neither Raman nor infrared", "gruneisen_parameter": null, "slope_cm-1_per_GPa": null, "kinetic_energy_and_motion": "Ta 69%, O 26%"}, {"frequency_cm-1": 59, "symmetry": "B2g", "allowed_in": "Raman", "gruneisen_parameter": -23.0, "slope_cm-1_per_GPa": -10.9, "kinetic_energy_and_motion": "O 74%, Ta 24%; turns VO₄ groups"}, {"frequency_cm-1": 67, "symmetry": "B3u", "allowed_in": "infrared", "gruneisen_parameter": -1.4, "slope_cm-1_per_GPa": -0.7, "kinetic_energy_and_motion": "Ta 62%, O 25%"}, {"frequency_cm-1": 80, "symmetry": "B1g", "allowed_in": "Raman", "gruneisen_parameter": -13.9, "slope_cm-1_per_GPa": -8.9, "kinetic_energy_and_motion": "O 100%; turns VO₄ groups"}, {"frequency_cm-1": 91, "symmetry": "B3g", "allowed_in": "Raman", "gruneisen_parameter": -7.3, "slope_cm-1_per_GPa": -5.3, "kinetic_energy_and_motion": "O 80%, V 17%; turns VO₄ groups"}, {"frequency_cm-1": 94, "symmetry": "B1g", "allowed_in": "Raman", "gruneisen_parameter": -6.4, "slope_cm-1_per_GPa": -4.8, "kinetic_energy_and_motion": "O 78%, V 20%"}, {"frequency_cm-1": 95, "symmetry": "Ag", "allowed_in": "Raman", "gruneisen_parameter": -2.0, "slope_cm-1_per_GPa": -1.6, "kinetic_energy_and_motion": "Ta 79%, V 16%"}, {"frequency_cm-1": 123, "symmetry": "B2u", "allowed_in": "infrared", "gruneisen_parameter": 0.6, "slope_cm-1_per_GPa": 0.6, "kinetic_energy_and_motion": "O 56%, Ta 34%"}, {"frequency_cm-1": 126, "symmetry": "B3g", "allowed_in": "Raman", "gruneisen_parameter": -3.9, "slope_cm-1_per_GPa": -3.9, "kinetic_energy_and_motion": "O 96%; turns VO₄ groups"}, {"frequency_cm-1": 126, "symmetry": "Au", "allowed_in": "neither Raman nor infrared", "gruneisen_parameter": -1.1, "slope_cm-1_per_GPa": -1.1, "kinetic_energy_and_motion": "O 65%, Ta 24%"}, {"frequency_cm-1": 132, "symmetry": "Ag", "allowed_in": "Raman", "gruneisen_parameter": -3.0, "slope_cm-1_per_GPa": -3.2, "kinetic_energy_and_motion": "O 80%, V 16%"}, {"frequency_cm-1": 140, "symmetry": "B1u", "allowed_in": "infrared", "gruneisen_parameter": 0.4, "slope_cm-1_per_GPa": 0.4, "kinetic_energy_and_motion": "Ta 64%, O 31%"}, {"frequency_cm-1": 149, "symmetry": "Au", "allowed_in": "neither Raman nor infrared", "gruneisen_parameter": -5.3, "slope_cm-1_per_GPa": -6.3, "kinetic_energy_and_motion": "O 99%; turns VO₄ groups"}, {"frequency_cm-1": 156, "symmetry": "B2u", "allowed_in": "infrared", "gruneisen_parameter": -6.3, "slope_cm-1_per_GPa": -7.9, "kinetic_energy_and_motion": "O 99%"}, {"frequency_cm-1": 161, "symmetry": "B2g", "allowed_in": "Raman", "gruneisen_parameter": -0.5, "slope_cm-1_per_GPa": -0.6, "kinetic_energy_and_motion": "Ta 52%, O 25%, V 24%"}, {"frequency_cm-1": 166, "symmetry": "Au", "allowed_in": "neither Raman nor infrared", "gruneisen_parameter": -4.8, "slope_cm-1_per_GPa": -6.5, "kinetic_energy_and_motion": "O 99%"}, {"frequency_cm-1": 172, "symmetry": "B1u", "allowed_in": "infrared", "gruneisen_parameter": -1.01, "slope_cm-1_per_GPa": -1.4, "kinetic_energy_and_motion": "O 78%"}, {"frequency_cm-1": 182, "symmetry": "B2u", "allowed_in": "infrared", "gruneisen_parameter": -2.15, "slope_cm-1_per_GPa": -3.1, "kinetic_energy_and_motion": "O 93%"}, {"frequency_cm-1": 183, "symmetry": "B3u", "allowed_in": "infrared", "gruneisen_parameter": -1.12, "slope_cm-1_per_GPa": -1.6, "kinetic_energy_and_motion": "O 55%, Ta 38%"}, {"frequency_cm-1": 185, "symmetry": "B3u", "allowed_in": "infrared", "gruneisen_parameter": null, "slope_cm-1_per_GPa": null, "kinetic_energy_and_motion": "O 94%; turns VO₄ groups"}, {"frequency_cm-1": 192, "symmetry": "B1u", "allowed_in": "infrared", "gruneisen_parameter": 0.0, "slope_cm-1_per_GPa": 0.0, "kinetic_energy_and_motion": "O 50%, Ta 38%"}, {"frequency_cm-1": 196, "symmetry": "B3g", "allowed_in": "Raman", "gruneisen_parameter": -0.27, "slope_cm-1_per_GPa": -0.4, "kinetic_energy_and_motion": "O 58%, Ta 33%"}, {"frequency_cm-1": 211, "symmetry": "Ag", "allowed_in": "Raman", "gruneisen_parameter": 1.39, "slope_cm-1_per_GPa": 2.4, "kinetic_energy_and_motion": "O 57%, Ta 38%"}, {"frequency_cm-1": 220, "symmetry": "B1g", "allowed_in": "Raman", "gruneisen_parameter": 0.29, "slope_cm-1_per_GPa": 0.5, "kinetic_energy_and_motion": "O 64%, Ta 30%"}, {"frequency_cm-1": 220, "symmetry": "B2g", "allowed_in": "Raman", "gruneisen_parameter": 0.47, "slope_cm-1_per_GPa": 0.8, "kinetic_energy_and_motion": "Ta 58%, O 29%"}, {"frequency_cm-1": 232, "symmetry": "B1g", "allowed_in": "Raman", "gruneisen_parameter": 0.1, "slope_cm-1_per_GPa": 0.2, "kinetic_energy_and_motion": "Ta 65%, O 29%"}, {"frequency_cm-1": 234, "symmetry": "Ag", "allowed_in": "Raman", "gruneisen_parameter": -0.05, "slope_cm-1_per_GPa": -0.1, "kinetic_energy_and_motion": "Ta 52%, O 40%"}, {"frequency_cm-1": 235, "symmetry": "B3u", "allowed_in": "infrared", "gruneisen_parameter": 1.22, "slope_cm-1_per_GPa": 2.3, "kinetic_energy_and_motion": "O 61%, Ta 29%"}, {"frequency_cm-1": 244, "symmetry": "B3g", "allowed_in": "Raman", "gruneisen_parameter": 1.42, "slope_cm-1_per_GPa": 2.8, "kinetic_energy_and_motion": "Ta 63%, O 33%"}, {"frequency_cm-1": 265, "symmetry": "B2u", "allowed_in": "infrared", "gruneisen_parameter": -1.19, "slope_cm-1_per_GPa": -2.5, "kinetic_energy_and_motion": "O 100%; bends VO₄ groups"}, {"frequency_cm-1": 265, "symmetry": "B3u", "allowed_in": "infrared", "gruneisen_parameter": -0.23, "slope_cm-1_per_GPa": -0.5, "kinetic_energy_and_motion": "O 96%"}, {"frequency_cm-1": 266, "symmetry": "B2g", "allowed_in": "Raman", "gruneisen_parameter": 0.28, "slope_cm-1_per_GPa": 0.6, "kinetic_energy_and_motion": "O 56%, Ta 35%"}, {"frequency_cm-1": 266, "symmetry": "Au", "allowed_in": "neither Raman nor infrared", "gruneisen_parameter": -0.16, "slope_cm-1_per_GPa": -0.3, "kinetic_energy_and_motion": "O 97%"}, {"frequency_cm-1": 268, "symmetry": "B1u", "allowed_in": "infrared", "gruneisen_parameter": -0.48, "slope_cm-1_per_GPa": -1.0, "kinetic_energy_and_motion": "O 87%"}, {"frequency_cm-1": 292, "symmetry": "B1u", "allowed_in": "infrared", "gruneisen_parameter": -0.55, "slope_cm-1_per_GPa": -1.3, "kinetic_energy_and_motion": "O 92%"}, {"frequency_cm-1": 296, "symmetry": "Ag", "allowed_in": "Raman", "gruneisen_parameter": 1.62, "slope_cm-1_per_GPa": 3.9, "kinetic_energy_and_motion": "O 55%, V 28%, Ta 18%; shifts VO₄ groups"}, {"frequency_cm-1": 310, "symmetry": "B2g", "allowed_in": "Raman", "gruneisen_parameter": 0.8, "slope_cm-1_per_GPa": 2.0, "kinetic_energy_and_motion": "O 54%, V 28%, Ta 19%; shifts VO₄ groups"}, {"frequency_cm-1": 316, "symmetry": "B3u", "allowed_in": "infrared", "gruneisen_parameter": -0.48, "slope_cm-1_per_GPa": -1.2, "kinetic_energy_and_motion": "O 80%, V 20%"}, {"frequency_cm-1": 319, "symmetry": "Au", "allowed_in": "neither Raman nor infrared", "gruneisen_parameter": -0.03, "slope_cm-1_per_GPa": -0.1, "kinetic_energy_and_motion": "O 88%; bends VO₄ groups"}, {"frequency_cm-1": 319, "symmetry": "B2u", "allowed_in": "infrared", "gruneisen_parameter": 0.03, "slope_cm-1_per_GPa": 0.1, "kinetic_energy_and_motion": "O 100%"}, {"frequency_cm-1": 324, "symmetry": "B1u", "allowed_in": "infrared", "gruneisen_parameter": -0.1, "slope_cm-1_per_GPa": -0.3, "kinetic_energy_and_motion": "O 76%, V 21%"}, {"frequency_cm-1": 334, "symmetry": "B3g", "allowed_in": "Raman", "gruneisen_parameter": -0.83, "slope_cm-1_per_GPa": -2.2, "kinetic_energy_and_motion": "O 98%; bends VO₄ groups"}, {"frequency_cm-1": 353, "symmetry": "B1g", "allowed_in": "Raman", "gruneisen_parameter": -0.49, "slope_cm-1_per_GPa": -1.4, "kinetic_energy_and_motion": "O 96%; bends VO₄ groups"}, {"frequency_cm-1": 354, "symmetry": "Ag", "allowed_in": "Raman", "gruneisen_parameter": -0.52, "slope_cm-1_per_GPa": -1.5, "kinetic_energy_and_motion": "O 88%; bends VO₄ groups"}, {"frequency_cm-1": 359, "symmetry": "B2g", "allowed_in": "Raman", "gruneisen_parameter": 0.08, "slope_cm-1_per_GPa": 0.2, "kinetic_energy_and_motion": "O 95%; bends VO₄ groups"}, {"frequency_cm-1": 368, "symmetry": "B1g", "allowed_in": "Raman", "gruneisen_parameter": 1.34, "slope_cm-1_per_GPa": 4.0, "kinetic_energy_and_motion": "O 68%, V 30%; bends VO₄ groups"}, {"frequency_cm-1": 374, "symmetry": "Ag", "allowed_in": "Raman", "gruneisen_parameter": 1.0, "slope_cm-1_per_GPa": 3.0, "kinetic_energy_and_motion": "O 63%, V 30%; bends VO₄ groups"}, {"frequency_cm-1": 376, "symmetry": "B3u", "allowed_in": "infrared", "gruneisen_parameter": 0.33, "slope_cm-1_per_GPa": 1.0, "kinetic_energy_and_motion": "O 78%, V 22%"}, {"frequency_cm-1": 380, "symmetry": "B2g", "allowed_in": "Raman", "gruneisen_parameter": 1.18, "slope_cm-1_per_GPa": 3.6, "kinetic_energy_and_motion": "O 66%, V 29%; bends VO₄ groups"}, {"frequency_cm-1": 383, "symmetry": "B3g", "allowed_in": "Raman", "gruneisen_parameter": 0.78, "slope_cm-1_per_GPa": 2.4, "kinetic_energy_and_motion": "O 69%, V 31%; bends VO₄ groups"}, {"frequency_cm-1": 384, "symmetry": "B1u", "allowed_in": "infrared", "gruneisen_parameter": -0.21, "slope_cm-1_per_GPa": -0.7, "kinetic_energy_and_motion": "O 95%"}, {"frequency_cm-1": 391, "symmetry": "Au", "allowed_in": "neither Raman nor infrared", "gruneisen_parameter": 0.68, "slope_cm-1_per_GPa": 2.1, "kinetic_energy_and_motion": "O 77%, V 23%; bends VO₄ groups"}, {"frequency_cm-1": 393, "symmetry": "B2u", "allowed_in": "infrared", "gruneisen_parameter": 0.55, "slope_cm-1_per_GPa": 1.8, "kinetic_energy_and_motion": "O 68%, V 31%; bends VO₄ groups"}, {"frequency_cm-1": 397, "symmetry": "Ag", "allowed_in": "Raman", "gruneisen_parameter": 0.66, "slope_cm-1_per_GPa": 2.1, "kinetic_energy_and_motion": "O 77%, V 22%; bends VO₄ groups"}, {"frequency_cm-1": 404, "symmetry": "B3u", "allowed_in": "infrared", "gruneisen_parameter": 0.02, "slope_cm-1_per_GPa": 0.1, "kinetic_energy_and_motion": "O 74%, V 25%; bends VO₄ groups"}, {"frequency_cm-1": 412, "symmetry": "B1u", "allowed_in": "infrared", "gruneisen_parameter": 0.0, "slope_cm-1_per_GPa": 0.0, "kinetic_energy_and_motion": "O 66%, V 24%; bends VO₄ groups"}, {"frequency_cm-1": 419, "symmetry": "B1u", "allowed_in": "infrared", "gruneisen_parameter": 0.98, "slope_cm-1_per_GPa": 3.3, "kinetic_energy_and_motion": "O 61%, V 36%; bends VO₄ groups"}, {"frequency_cm-1": 424, "symmetry": "B3u", "allowed_in": "infrared", "gruneisen_parameter": 0.6, "slope_cm-1_per_GPa": 2.1, "kinetic_energy_and_motion": "O 75%, V 22%; bends VO₄ groups"}, {"frequency_cm-1": 430, "symmetry": "B2g", "allowed_in": "Raman", "gruneisen_parameter": 0.37, "slope_cm-1_per_GPa": 1.3, "kinetic_energy_and_motion": "O 53%, V 46%; bends VO₄ groups"}, {"frequency_cm-1": 626, "symmetry": "Au", "allowed_in": "neither Raman nor infrared", "gruneisen_parameter": 2.68, "slope_cm-1_per_GPa": 13.5, "kinetic_energy_and_motion": "O 95%; stretches Ta–O"}, {"frequency_cm-1": 627, "symmetry": "B2u", "allowed_in": "infrared", "gruneisen_parameter": 2.75, "slope_cm-1_per_GPa": 13.9, "kinetic_energy_and_motion": "O 96%; stretches Ta–O"}, {"frequency_cm-1": 698, "symmetry": "B3u", "allowed_in": "infrared", "gruneisen_parameter": 1.74, "slope_cm-1_per_GPa": 9.8, "kinetic_energy_and_motion": "O 80%, V 20%; stretches Ta–O"}, {"frequency_cm-1": 700, "symmetry": "B1u", "allowed_in": "infrared", "gruneisen_parameter": 2.01, "slope_cm-1_per_GPa": 11.3, "kinetic_energy_and_motion": "O 82%, V 18%; stretches Ta–O"}, {"frequency_cm-1": 723, "symmetry": "Ag", "allowed_in": "Raman", "gruneisen_parameter": 2.17, "slope_cm-1_per_GPa": 12.6, "kinetic_energy_and_motion": "O 63%, V 36%; stretches V–O antisymmetrically"}, {"frequency_cm-1": 728, "symmetry": "B3u", "allowed_in": "infrared", "gruneisen_parameter": 2.06, "slope_cm-1_per_GPa": 12.1, "kinetic_energy_and_motion": "O 65%, V 34%; stretches V–O antisymmetrically"}, {"frequency_cm-1": 741, "symmetry": "B1u", "allowed_in": "infrared", "gruneisen_parameter": 1.84, "slope_cm-1_per_GPa": 11.0, "kinetic_energy_and_motion": "O 68%, V 32%; stretches V–O antisymmetrically"}, {"frequency_cm-1": 764, "symmetry": "B2g", "allowed_in": "Raman", "gruneisen_parameter": 1.59, "slope_cm-1_per_GPa": 9.8, "kinetic_energy_and_motion": "O 68%, V 31%; stretches V–O antisymmetrically"}, {"frequency_cm-1": 778, "symmetry": "Ag", "allowed_in": "Raman", "gruneisen_parameter": 1.43, "slope_cm-1_per_GPa": 9.0, "kinetic_energy_and_motion": "O 71%, V 29%; stretches V–O antisymmetrically"}, {"frequency_cm-1": 781, "symmetry": "B3g", "allowed_in": "Raman", "gruneisen_parameter": 0.76, "slope_cm-1_per_GPa": 4.8, "kinetic_energy_and_motion": "O 65%, V 34%; stretches V–O antisymmetrically"}, {"frequency_cm-1": 782, "symmetry": "B2u", "allowed_in": "infrared", "gruneisen_parameter": 0.85, "slope_cm-1_per_GPa": 5.3, "kinetic_energy_and_motion": "O 68%, V 32%; stretches V–O antisymmetrically"}, {"frequency_cm-1": 792, "symmetry": "B1g", "allowed_in": "Raman", "gruneisen_parameter": 0.77, "slope_cm-1_per_GPa": 4.9, "kinetic_energy_and_motion": "O 65%, V 34%; stretches V–O antisymmetrically"}, {"frequency_cm-1": 797, "symmetry": "Au", "allowed_in": "neither Raman nor infrared", "gruneisen_parameter": 0.88, "slope_cm-1_per_GPa": 5.6, "kinetic_energy_and_motion": "O 68%, V 31%; stretches V–O antisymmetrically"}, {"frequency_cm-1": 966, "symmetry": "B2g", "allowed_in": "Raman", "gruneisen_parameter": 1.09, "slope_cm-1_per_GPa": 8.4, "kinetic_energy_and_motion": "O 97%; stretches V–O"}, {"frequency_cm-1": 972, "symmetry": "B3u", "allowed_in": "infrared", "gruneisen_parameter": 0.98, "slope_cm-1_per_GPa": 7.7, "kinetic_energy_and_motion": "O 100%; stretches V–O symmetrically"}, {"frequency_cm-1": 976, "symmetry": "B1u", "allowed_in": "infrared", "gruneisen_parameter": 0.93, "slope_cm-1_per_GPa": 7.3, "kinetic_energy_and_motion": "O 96%; stretches V–O symmetrically"}, {"frequency_cm-1": 1015, "symmetry": "Ag", "allowed_in": "Raman", "gruneisen_parameter": 0.87, "slope_cm-1_per_GPa": 7.1, "kinetic_energy_and_motion": "O 100%; stretches V–O symmetrically"}, {"frequency_cm-1": 1046, "symmetry": "B2g", "allowed_in": "Raman", "gruneisen_parameter": 0.97, "slope_cm-1_per_GPa": 8.1, "kinetic_energy_and_motion": "O 84%, V 16%; stretches V–O antisymmetrically"}, {"frequency_cm-1": 1063, "symmetry": "B1u", "allowed_in": "infrared", "gruneisen_parameter": 1.1, "slope_cm-1_per_GPa": 9.4, "kinetic_energy_and_motion": "O 92%; stretches Ta–O"}, {"frequency_cm-1": 1071, "symmetry": "B3u", "allowed_in": "infrared", "gruneisen_parameter": 1.08, "slope_cm-1_per_GPa": 9.3, "kinetic_energy_and_motion": "O 90%; stretches V–O antisymmetrically"}], "bulk_modulus_GPa": 124, "percent_change_of_axes_for_1_percent_of_volume": {"a": 0.31, "b": 0.27, "c": 0.42}}, "ground_state": {"method": "r²SCAN", "program": "dft", "energy_above_hull_meV_per_atom": 0, "magnetic_order": "none"}, "notes_on_the_results": {"notes": ["The line at 185 cm⁻¹ moves too unevenly on the two sides to have a single slope. Squeezing and stretching give Grüneisen parameters of −1.38 and −2.40. Any other figure for such a line is the mean of the two sides', and counts as no value.", "The line at 14 cm⁻¹ would turn imaginary within the range of volume, so its slope holds only close to the relaxed crystal.", "The lowest frequency is too near zero to tell whether the crystal would distort, since for such a vibration a real one under 30 cm⁻¹ can't be told from an imaginary one.", "Its harmonic spectrum, by frozen waves, has a mode of 21i cm⁻¹ at q = (1/2, 0, 1/2), so the crystal may distort at 0 K, and all of this is for the undistorted structure."]}, "run_times": {"this_property": ["r²SCAN relaxation in a fixed cell, 8 runs (28 atoms, 80 k-points): from 21 s to 37 s (both of those: 5 steps) on 16 vCPUs (AMD EPYC), summing to 4.1 min.", "r²SCAN DFPT Γ-point phonons with their ground state, 3 runs (28 atoms, 36 k-points): 95 s to 1.8 min each on 16 vCPUs (AMD EPYC), summing to 4.9 min.", "Together these used 2.4 vCPU-hours."]}}